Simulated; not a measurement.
{"formula": "KNO3", "space_group": "R3m", "property": "orbital make-up of the electronic states", "method": {"name": "r²SCAN, with Löwdin's projections of the states", "program": "our DFT code", "known_error": "In our tests on 61 crystals, our DFT code and VASP agreed within 0.05 eV on a centre and 1 point on a share nine times in ten, but another choice of orbitals often changes a share by 10 to 60% of itself, and typically moves a centre by 0.1 eV, or by 0.3 for an early metal's d and 0.7 for a metal's p."}, "notes": ["Our DFT code projects the states on free atoms' orbitals, made orthogonal by Löwdin's method, and our own script averages over energy, so counts and shares are approximate.", "A shell's centre is the mean energy of the middle 80% of its filled states, over all its element's atoms, and its marks are the means around their 10% and 90% points. Its count includes its share of the bonds, so a formally empty shell has one too.", "What a shell has below the lowest energy that is counted, as in the 2s bands of N, O and F, is left out, so its count can be short.", "Energies are from the valence-band top, and states are counted down to −12 eV, or −17 for K 3p. A shell may have gaps between its marks, so its centre is a mean and needn't be a level. Weight in a distant band can pull a mark far out, and the centre too.", "The shares of the highest filled and the lowest empty state are means over any states that are degenerate with them. Those within 0.3 eV can differ, since a flatter band nearby can outweigh that state.", "The rest of the states lies in shells that aren't named, such as most elements' outer s, or in no orbital, as between the atoms. Most metals' empty p shells aren't projected on, so their neighbours' counts and shares take in part of that weight.", "The remaining notes are on the crystal's structure and ground state.", "The gap in r²SCAN is typically 20 to 30% too narrow, by our tests."], "structure": {"cell": {"a": 5.446, "c": 8.827}, "sites": [["K", "3a", 0, 0, 0], ["N", "3a", 0, 0, 0.4362], ["O", "9b", 0.1329, 0.8671, 0.4348]], "relaxed_in": "r²SCAN", "starting_structure": "a measured one from the Crystallography Open Database"}, "values": {"filled_shells": {"K 3p": {"electrons_per_atom": 6.0, "centre_eV": -11.4, "lower_mark_eV": -11.5, "upper_mark_eV": -11.1}, "N 2p": {"electrons_per_atom": 1.8, "centre_eV": -7.76, "lower_mark_eV": -8.0, "upper_mark_eV": -7.3}, "O 2p": {"electrons_per_atom": 4.5, "centre_eV": -3.08, "lower_mark_eV": -8.1, "upper_mark_eV": -0.5}}, "shares_within_0.3_eV_of_the_valence_band_top_percent": {"O 2p": 99, "the rest": 1}, "shares_within_0.3_eV_of_the_conduction_band_bottom_percent": {"O 2p": 54, "N 2p": 37, "the rest": 9}, "shares_of_the_highest_filled_state_percent": {"O 2p": 100}, "shares_of_the_lowest_empty_state_percent": {"O 2p": 53, "N 2p": 37, "the rest": 11}}, "ground_state": {"method": "r²SCAN", "program": "our DFT code", "energy_above_hull_meV_per_atom": 0, "magnetic_order": "none"}, "notes_on_the_results": {"notes": ["The highest energy at which K 3p holds most of the states is −11.26 eV, and the next band begins 1.15 eV above that."]}, "run_times": {"this_property": ["Our DFT code, r²SCAN single point with density of states (5 atoms, 6×6×6 k-mesh, 13×13×13 k-mesh for the density of states): 12 s on 4 vCPUs (AMD EPYC)."]}}